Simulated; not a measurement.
{"formula": "Ca(SCN)2", "space_group": "C2/c", "property": "quasiparticle band gap", "method": {"name": "G₀W₀ from r²SCAN, without phonons or spin–orbit coupling", "program": "dft", "known_error": "In our tests on 44 semiconductors without heavy atoms, none an oxide, G₀W₀ from r²SCAN missed the measured band gap by 0.15 eV on average, and was more often too wide."}, "notes": ["Excitons absorb light below this gap: by some tens of meV in a covalent semiconductor, by up to several tenths of an eV in an oxide, and by 1 to 4 eV where molecular ions or separate groups, such as NO₂⁻ or VO₄³⁻, hold them.", "The DFT code gives the quasiparticle levels, and our own scripts extrapolate them in plane waves and k-points and interpolate them onto a denser mesh of k-points.", "Coordinates of k are in the reciprocal axes of the conventional cell."], "structure": {"cell": {"a": 9.754, "b": 6.404, "c": 7.761, "beta": 90.29}, "sites": [["Ca", "4e", 0, 0.0883, 0.25], ["C", "8f", 0.1162, 0.3599, 0.8979], ["N", "8f", 0.0566, 0.2128, 0.95], ["S", "8f", 0.2006, 0.4426, 0.3233]], "relaxed_in": "r²SCAN", "starting_structure": "a measured one from the Crystallography Open Database"}, "values": {"band_gap_eV": 6.06, "gap_type": "indirect", "valence_top_at": "near k = (0.57, 0, 0.43)", "conduction_bottom_at": "near k = (0.02, 0.47, 0.02)", "least_direct_gap_eV": 6.24, "least_direct_gap_at": "zone-boundary point k = (1, 0, 0)", "numerical_error_eV": 0.06, "quasiparticle_weight_at_valence_top": 0.79, "quasiparticle_weight_at_conduction_bottom": 0.81, "gap_between_the_same_states_in_r²SCAN_eV": 3.82, "gap_between_the_same_states_with_bare_exchange_eV": 11.4}, "ground_state": {"method": "r²SCAN", "program": "dft", "energy_above_hull_meV_per_atom": 193, "band_gap_eV": 3.82, "magnetic_order": "none"}, "notes_on_the_results": {"notes": ["On 32 k-points, with the screening and the empty bands cut off at 100 eV, G₀W₀'s gap is an unconverged 5.95 eV. Extrapolating the mesh, from 16 and 32 points, changes that by +0.01 eV. Extrapolating the basis, by runs with harder PAW files and cutoffs of up to 260 eV on a coarser mesh, and by a remainder that is fitted to higher cutoffs in small cells, changes it by +0.10 eV. An edge lies between the mesh's points, where the correction is interpolated. The numerical error is about ±0.06 eV, mostly from the basis."]}, "run_times": {"this_property": ["G₀W₀@r²SCAN quasiparticle energies with their ground state, 4 runs (14 atoms): from 9 s (4 k-points, 590 bands, 100 eV screening cutoff) to 28 s (4 k-points, 1,207 bands, 165 eV screening cutoff) on 4 vCPUs (AMD EPYC), summing to 71 s.", "G₀W₀@r²SCAN quasiparticle energies with their ground state, 2 runs (14 atoms): 21 s (32 k-points, 590 bands, 100 eV screening cutoff) and 56 s (4 k-points, 2,348 bands, 260 eV screening cutoff) on 16 vCPUs.", "r²SCAN single point with band energies (14 atoms, 48 k-points, bands at 10 k-points): 7 s on 4 vCPUs (Intel Xeon 6975P-C).", "Together these used 26 vCPU-minutes."]}}